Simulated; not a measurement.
{"formula": "EuGa2As2O7", "space_group": "R32", "property": "Bader charges", "method": {"name": "r²SCAN, with Bader's analysis of the density", "program": "our DFT code", "known_error": "In our tests on over 100 crystals, our DFT code's and VASP's mean charges of an element differed by 0.01 e in the median, and by about 0.3 e at most, in perchlorates, where our DFT code's match a calculation with all the electrons."}, "notes": ["Sites are numbered by element in the order of the structure's list, and are given only where an element's atoms differ by 0.05 e or more.", "A Bader charge is not an oxidation state: in a salt it's usually smaller, and in an alloy it also counts how the atoms share the space.", "Our own script averages the atoms' charges, and gives any maximum of the density on a bond between two like atoms of a non-metal or metalloid to those atoms.", "The remaining notes are on the crystal's structure and ground state.", "r²SCAN can make the volume of a compound of divalent Eu 5% too small.", "r²SCAN puts europium's filled 4f states too high, so the real gap may be much wider than r²SCAN's.", "r²SCAN can choose the wrong magnetic order, or give one to a crystal that really has none."], "caution": "The crystal's structure or ground state is in some doubt; see the notes after the results.", "values": {"mean_charges_e": {"Eu": 1.7, "Ga": 1.95, "As": 1.76, "O": -1.3}, "charges_of_unlike_sites_e": {"O1": -1.37, "O2": -1.29}, "mean_basin_volumes_Å3": {"Eu": 20.0, "Ga": 8.9, "As": 19.9, "O": 16.5}}, "structure": {"cell": {"a": 5.255, "c": 24.206}, "sites": [["Eu", "3a", 0, 0, 0], ["Ga", "6c", 0, 0, 0.4271], ["As", "6c", 0, 0, 0.231], ["O", "3b", 0, 0, 0.5], ["O", "18f", 0.0212, 0.3989, 0.9356]], "relaxed_in": "r²SCAN", "starting_structure": "a calculated one from the Alexandria database"}, "ground_state": {"method": "r²SCAN", "program": "our DFT code", "energy_above_hull_meV_per_atom": 48, "magnetic_order": "ferromagnetic", "kind_of_order_is_decided_in_this_method": false}, "notes_on_the_results": {"notes": ["The remaining notes are on the crystal's structure and ground state.", "The magnetic order is undecided, since the lowest states are too close to rank with confidence."]}, "run_times": {"this_property": ["Our DFT code, r²SCAN single point with Bader charges (12 atoms, 196 k-points, spin-polarised): 2.1 min on 4 vCPUs (Intel Xeon)."]}}